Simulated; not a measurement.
{"formula": "NaGeTaO5", "space_group": "C2/c", "property": "Bader charges", "method": {"name": "r²SCAN, with Bader's analysis of the density", "program": "our DFT code", "known_error": "In our tests on over 100 crystals, our DFT code's and VASP's mean charges of an element differed by 0.01 e in the median, and by about 0.3 e at most, in perchlorates, where our DFT code's match a calculation with all the electrons."}, "notes": ["A Bader charge is not an oxidation state: in a salt it's usually smaller, and in an alloy it also counts how the atoms share the space.", "Our own script averages the atoms' charges, and gives any maximum of the density on a bond between two like atoms of a non-metal or metalloid to those atoms.", "The values leave out spin–orbit coupling.", "The remaining notes are on the crystal's structure and ground state.", "In a wide-gap oxide of Ti, V, Nb, Ta, Mo or W, the gap in r²SCAN is typically 0 to 15% below the measured edge of absorption, by our tests."], "structure": {"cell": {"a": 6.855, "b": 8.912, "c": 7.413, "beta": 114.88}, "sites": [["Na", "4e", 0, 0.3263, 0.25], ["Ge", "4e", 0, 0.6821, 0.25], ["Ta", "4a", 0, 0, 0], ["O", "4e", 0, 0.0665, 0.25], ["O", "8f", 0.0972, 0.206, 0.6116], ["O", "8f", 0.1957, 0.4393, 0.9108]], "relaxed_in": "r²SCAN", "starting_structure": "a measured one from the Crystallography Open Database"}, "values": {"mean_charges_e": {"Na": 0.9, "Ge": 2.51, "Ta": 3.1, "O": -1.3}, "mean_basin_volumes_Å3": {"Na": 8.8, "Ge": 7.8, "Ta": 8.9, "O": 15.5}}, "ground_state": {"method": "r²SCAN", "program": "our DFT code", "energy_above_hull_meV_per_atom": 0, "magnetic_order": "none"}, "notes_on_the_results": {"notes": ["The remaining notes are on the crystal's structure and ground state.", "The crystal's relaxation began in space group P2_1/c with 32 atoms in the primitive cell, and ended within 0.03 Å of the higher symmetry of space group C2/c."]}, "run_times": {"this_property": ["Our DFT code, r²SCAN single point with Bader charges (16 atoms, 180 k-points): 9 s on 16 vCPUs (AMD EPYC)."]}}